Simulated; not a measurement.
{"material": "amorphous SiO₂/largely crystalline HfO₂ with an oxide layer of 75% Ge and 25% Dy", "family": "dipole layers between amorphous silica and largely crystalline hafnia", "design": {"dopant": "Dy", "codopant": "Ge", "share": 75}, "added_cations_1e14_per_cm2": {"Dy": 1.81, "Ge": 5.44}, "method": "Learned potentials made this structure. NEP89 quenched the two films, and PET-MAD relaxed them, and then, with every mass set to 25 u, melted the middle of the stack at 5000 K, held it at 3200 K for 4.5 ps, cooled it to 1400 K in 9 ps and then to 100 K, and relaxed it. r²SCAN in our DFT code at 500 eV (PAW, Γ point, dipole correction) then relaxed it for up to 12 steps, towards 0.12 eV/Å. Atoms tagged 0 stayed where the potentials put them, and those tagged 2 moved as one body. The undoped stacks' and crystalline oxides' values were calculated beforehand in our DFT code, with the same PAW files. A threshold shift is the vacuum step of a blank, which is the same stack with a layer of HfO₂, less this stack's. The learned potential is poor for open 4f shells, so it melted Y in place of Dy, and only the DFT relaxation tells the two apart. There Dy is trivalent, with its 4f electrons held in the core, so their levels are left out of the gap.", "check_against_measurements": "This method missed its check: for six elements, differences between mean shifts were 0.32 V off, where 0.25 was allowed and predicting no change gives 0.44. That supports a large change's direction, and not its size. The other quantities are unchecked. Measured with Dy alone, in other stacks: about −0.25 V from a 1 nm cap, of which an unknown share reached the interface (Van Elshocht et al., Journal of Vacuum Science and Technology B 27, 209, 2009). No measured shift was compared for Ge.", "limits": "There is no silicon channel, gate metal or fixed charge, and the layer was put at the interface by hand. The potentials have no explicit long-range electrostatics. PET-MAD's energies favour large dipoles more than r²SCAN's do, so it probably exaggerates differences between layers. The slab's free faces can set its gap. The melt's height is fixed by an assumed volume for each oxide, which the added thickness mostly repeats.", "note": "This is one small glass. Its step scatters from glass to glass by 0.6 to 1.2 V, depending on the layer, so only the mean of many is a prediction. A state's shares are as our DFT code divides it among the atoms, and another division would give other shares.", "caution": "Some of these results are doubtful; see the notes after them.", "zero_of_the_shifts": "The blank only adds HfO₂ to HfO₂, which should shift nothing, yet its vacuum step lies 0.26 ± 0.05 V from that of the stack with no layer, for an unknown cause. So the zero of these shifts is unsure by about that much, and those from the blank were mostly more negative than the measured ones. This layer's mean shift is negative from the blank and positive from the stack with no layer, so the calculation doesn't show which way it moves a threshold.", "threshold_shift_of_all_cells_V": {"mean": -0.14, "standard_error": 0.072, "cells": 127, "mean_from_the_stack_with_no_layer": 0.128}, "r2SCAN": {"vacuum_step_hafnia_less_silica_eV": -0.178, "slab_gap_eV": 3.211, "highest_filled_state_shares": {"O": 0.95, "Si": 0.0, "Hf": 0.05, "Ge": 0.0, "Dy": 0.0}, "lowest_empty_state_shares": {"O": 0.57, "Si": 0.09, "Hf": 0.03, "Ge": 0.2, "Dy": 0.11}, "threshold_shift_V": -1.825, "largest_force_left_eV_per_angstrom": 0.107, "dopants": {"Dy": {"effective_coordination_number": 4.69, "oxygen_bond_angstrom": 2.207, "share_of_its_oxygens_on_Si": 0.4, "share_of_its_oxygens_on_Hf": 0.6}, "Ge": {"effective_coordination_number": 4.27, "oxygen_bond_angstrom": 1.778, "share_of_its_oxygens_on_Si": 0.3, "share_of_its_oxygens_on_Hf": 0.65}}, "Si_O_Si_bridges": 42, "oxygens_on_one_Si": 12, "O_O_bonds": 0}, "structure_from_the_learned_potentials": {"cell_angstrom": [10.5, 10.5, 30.0], "elements": "O O Si O Si Si Si O O O O Si O O O O O O O Si O Si O Si O Si Si O O Si O Si O O O O O Si O O Si O Si Si O O Si O O O O Si Si O O O Si O Si O O O O O O O O Si O Si Si O Hf O O Hf O Hf O O Hf O Hf O O O O O Hf Hf O O Hf O O O O Hf O O Hf O O O O O O O Hf Hf O O O O Hf O Hf O Hf Hf O O Hf Hf Hf O O Hf O O Hf O Hf O O O O Hf O Hf O O O O Ge Ge O Dy O O Ge O O O O O O Ge O O O Dy O Ge O Ge O", "tags": "01110001101101101001010101101101101111000100010111111011000110001001110122111111122221211221121121211211112212212122222112221121222221112211212111111111111111111111111", "positions_angstrom": [[1.367, 3.552, 9.32], [0.576, 5.19, 11.562], [6.709, 5.115, 9.892], [6.136, 0.363, 14.463], [2.68, 0.043, 7.524], [1.785, 3.06, 7.823], [7.221, 2.867, 6.208], [3.979, 1.975, 13.994], [0.27, 10.454, 11.922], [1.906, 1.447, 7.756], [8.967, 8.684, 11.114], [5.717, 7.328, 14.511], [5.672, 4.278, 8.911], [7.299, 2.803, 15.91], [5.105, 4.426, 12.731], [3.459, 10.0, 8.87], [2.562, 3.641, 11.809], [0.466, 3.497, 6.898], [2.461, 7.602, 8.85], [10.221, 2.287, 14.48], [6.526, 1.433, 5.807], [8.572, 7.59, 14.283], [8.234, 2.994, 7.56], [7.814, 9.786, 10.778], [9.153, 5.465, 6.83], [6.528, 3.698, 12.491], [9.771, 1.255, 11.853], [6.089, 9.77, 7.041], [6.505, 9.307, 11.593], [4.998, 9.09, 12.043], [8.081, 5.749, 9.149], [0.055, 9.045, 11.145], [0.056, 2.526, 11.212], [5.876, 3.805, 6.421], [10.125, 1.146, 15.635], [0.914, 7.809, 11.748], [5.725, 6.173, 10.62], [1.101, 3.724, 10.944], [10.291, 7.312, 8.143], [7.688, 7.738, 7.619], [4.943, 3.433, 7.732], [7.732, 10.305, 16.577], [8.811, 6.591, 7.951], [9.366, 3.856, 6.678], [3.839, 0.305, 6.377], [3.899, 8.39, 11.016], [5.399, 0.698, 6.773], [4.444, 0.012, 12.493], [9.729, 6.806, 13.413], [4.928, 7.888, 13.148], [8.325, 6.531, 20.762], [0.611, 6.47, 12.636], [8.067, 4.074, 15.205], [5.242, 8.067, 8.831], [7.218, 4.085, 11.064], [6.188, 2.093, 12.504], [3.756, 8.474, 9.402], [8.5, 3.417, 5.289], [6.584, 8.789, 8.208], [1.961, 6.29, 13.593], [2.478, 7.963, 15.765], [1.533, 9.385, 7.228], [3.312, 3.668, 7.521], [7.314, 9.8, 9.257], [8.451, 0.751, 11.052], [0.505, 9.265, 9.621], [5.182, 1.82, 7.964], [7.122, 9.805, 15.215], [1.405, 1.469, 20.849], [5.234, 1.142, 13.387], [1.046, 8.33, 8.407], [8.163, 9.179, 14.05], [8.459, 9.539, 23.177], [4.961, 0.474, 24.704], [4.354, 9.909, 16.976], [3.296, 3.626, 16.857], [10.356, 9.356, 19.153], [3.307, 7.853, 20.641], [3.273, 6.212, 19.324], [2.95, 3.73, 18.872], [9.833, 7.949, 20.455], [10.206, 5.406, 22.896], [1.454, 4.287, 23.181], [3.209, 0.151, 22.892], [3.207, 5.398, 22.886], [8.256, 8.292, 18.875], [10.209, 0.156, 22.884], [4.785, 9.213, 21.025], [8.05, 6.938, 17.401], [6.708, 6.874, 24.278], [1.456, 0.473, 24.705], [10.158, 4.008, 19.299], [3.213, 2.557, 20.556], [1.454, 2.915, 24.655], [2.785, 8.772, 18.827], [1.753, 2.511, 16.585], [4.953, 2.916, 24.659], [5.138, 5.46, 19.361], [3.206, 2.872, 22.699], [8.376, 9.256, 21.128], [6.642, 8.22, 20.378], [8.456, 5.726, 24.711], [6.148, 8.471, 15.56], [1.6, 4.079, 21.002], [1.047, 6.769, 20.436], [4.985, 4.042, 20.907], [10.207, 8.129, 22.698], [6.707, 8.127, 22.694], [4.99, 0.589, 18.491], [10.208, 6.876, 24.283], [4.958, 5.725, 24.7], [6.278, 6.889, 18.529], [10.209, 2.88, 22.697], [8.534, 3.927, 21.152], [3.208, 6.871, 24.274], [3.208, 8.124, 22.69], [10.209, 1.623, 24.279], [6.709, 0.155, 22.887], [6.709, 1.621, 24.282], [1.45, 5.23, 19.31], [4.733, 2.099, 16.952], [8.459, 0.473, 24.705], [1.458, 9.538, 23.176], [3.208, 1.621, 24.283], [6.768, 2.68, 20.554], [3.104, 1.075, 19.045], [8.457, 8.168, 24.651], [1.5, 10.375, 19.497], [4.957, 8.166, 24.648], [8.46, 2.915, 24.653], [4.957, 4.283, 23.18], [6.709, 5.402, 22.889], [8.458, 4.29, 23.183], [3.046, 4.293, 14.819], [5.197, 4.505, 17.414], [5.061, 1.588, 20.459], [1.46, 8.166, 24.649], [4.959, 9.537, 23.176], [2.316, 5.485, 16.855], [10.176, 2.502, 20.634], [1.46, 5.725, 24.706], [6.72, 1.922, 18.498], [6.703, 2.876, 22.702], [6.35, 9.859, 19.182], [6.227, 3.068, 17.23], [8.69, 5.096, 19.749], [7.131, 4.349, 19.186], [4.102, 5.977, 11.904], [7.785, 5.269, 16.225], [7.153, 6.778, 13.971], [2.758, 3.122, 13.546], [9.546, 6.143, 18.492], [8.459, 1.496, 20.443], [5.16, 6.802, 20.848], [9.266, 1.714, 13.309], [9.66, 3.698, 15.047], [1.194, 2.412, 13.82], [0.715, 1.228, 16.967], [4.567, 6.323, 15.028], [0.006, 1.344, 18.572], [9.025, 7.606, 15.823], [8.419, 10.472, 18.643], [7.531, 4.109, 13.685], [2.896, 9.045, 17.059], [1.505, 10.178, 17.172], [2.769, 6.242, 15.305], [1.658, 9.238, 21.108]]}, "structure_after_r2SCAN": {"cell_angstrom": [10.5, 10.5, 30.0], "elements": "O O Si O Si Si Si O O O O Si O O O O O O O Si O Si O Si O Si Si O O Si O Si O O O O O Si O O Si O Si Si O O Si O O O O Si Si O O O Si O Si O O O O O O O O Si O Si Si O Hf O O Hf O Hf O O Hf O Hf O O O O O Hf Hf O O Hf O O O O Hf O O Hf O O O O O O O Hf Hf O O O O Hf O Hf O Hf Hf O O Hf Hf Hf O O Hf O O Hf O Hf O O O O Hf O Hf O O O O Ge Ge O Dy O O Ge O O O O O O Ge O O O Dy O Ge O Ge O", "tags": "01110001101101101001010101101101101111000100010111111011000110001001110122111111122221211221121121211211112212212122222112221121222221112211212111111111111111111111111", "positions_angstrom": [[1.367, 3.552, 9.32], [0.556, 5.074, 11.519], [6.727, 5.081, 9.907], [6.159, 0.162, 14.407], [2.68, 0.043, 7.524], [1.785, 3.06, 7.823], [7.221, 2.867, 6.208], [4.017, 1.838, 13.993], [0.281, 10.332, 11.951], [1.906, 1.447, 7.756], [8.968, 8.599, 11.067], [5.744, 7.137, 14.454], [5.672, 4.278, 8.911], [7.36, 2.494, 15.818], [5.121, 4.248, 12.666], [3.459, 10.0, 8.87], [2.548, 3.498, 11.784], [0.466, 3.497, 6.898], [2.461, 7.602, 8.85], [10.264, 2.078, 14.5], [6.526, 1.433, 5.807], [8.58, 7.395, 14.247], [8.234, 2.994, 7.56], [7.818, 9.716, 10.778], [9.153, 5.465, 6.83], [6.544, 3.525, 12.424], [9.797, 1.141, 11.864], [6.089, 9.77, 7.041], [6.51, 9.221, 11.58], [5.007, 8.98, 12.036], [8.081, 5.749, 9.149], [0.058, 8.95, 11.137], [0.066, 2.401, 11.182], [5.876, 3.805, 6.421], [10.192, 0.9, 15.607], [0.911, 7.688, 11.694], [5.76, 6.124, 10.667], [1.09, 3.62, 10.94], [10.291, 7.312, 8.143], [7.688, 7.738, 7.619], [4.943, 3.433, 7.732], [7.732, 10.096, 16.542], [8.811, 6.591, 7.951], [9.366, 3.856, 6.678], [3.839, 0.305, 6.377], [3.897, 8.328, 11.002], [5.399, 0.698, 6.773], [4.422, -0.111, 12.481], [9.751, 6.662, 13.36], [4.951, 7.762, 13.117], [8.428, 6.093, 20.663], [0.632, 6.345, 12.594], [8.073, 3.804, 15.136], [5.242, 8.067, 8.831], [7.229, 3.971, 11.007], [6.191, 1.923, 12.444], [3.756, 8.474, 9.402], [8.5, 3.417, 5.289], [6.584, 8.789, 8.208], [1.987, 6.1, 13.513], [2.443, 7.612, 15.71], [1.533, 9.385, 7.228], [3.312, 3.668, 7.521], [7.314, 9.8, 9.257], [8.471, 0.667, 11.059], [0.505, 9.265, 9.621], [5.182, 1.82, 7.964], [7.144, 9.603, 15.175], [1.484, 1.001, 20.812], [5.257, 0.988, 13.37], [1.046, 8.33, 8.407], [8.197, 8.989, 14.025], [8.519, 9.042, 23.108], [5.021, -0.022, 24.636], [4.37, 9.518, 16.904], [3.401, 3.262, 16.788], [10.398, 8.986, 19.124], [3.375, 7.402, 20.579], [3.341, 5.742, 19.328], [3.016, 3.265, 18.771], [9.905, 7.545, 20.413], [10.266, 4.91, 22.827], [1.514, 3.791, 23.112], [3.269, -0.346, 22.824], [3.267, 4.902, 22.818], [8.345, 7.886, 18.817], [10.269, -0.34, 22.816], [4.836, 8.756, 20.93], [8.045, 6.582, 17.34], [6.769, 6.378, 24.209], [1.517, -0.024, 24.637], [10.232, 3.588, 19.216], [3.285, 2.093, 20.487], [1.514, 2.419, 24.587], [2.813, 8.31, 18.748], [1.915, 2.078, 16.468], [5.014, 2.42, 24.591], [5.216, 5.026, 19.349], [3.266, 2.376, 22.63], [8.416, 8.814, 21.062], [6.702, 7.784, 20.305], [8.516, 5.23, 24.643], [6.178, 8.263, 15.506], [1.657, 3.597, 20.911], [1.039, 6.294, 20.294], [5.033, 3.569, 20.848], [10.267, 7.633, 22.63], [6.768, 7.631, 22.626], [5.076, 0.172, 18.407], [10.268, 6.38, 24.215], [5.018, 5.229, 24.632], [6.307, 6.503, 18.503], [10.269, 2.384, 22.629], [8.615, 3.488, 21.069], [3.269, 6.375, 24.205], [3.268, 7.628, 22.622], [10.27, 1.127, 24.21], [6.77, -0.341, 22.819], [6.769, 1.125, 24.214], [1.523, 4.773, 19.212], [4.817, 1.703, 16.87], [8.519, -0.023, 24.636], [1.518, 9.042, 23.108], [3.268, 1.125, 24.215], [6.85, 2.239, 20.494], [3.182, 0.616, 18.982], [8.518, 7.672, 24.582], [1.57, 9.938, 19.454], [5.017, 7.67, 24.58], [8.52, 2.418, 24.584], [5.018, 3.787, 23.112], [6.769, 4.906, 22.82], [8.518, 3.794, 23.114], [3.05, 4.09, 14.757], [5.275, 4.106, 17.352], [5.145, 1.14, 20.366], [1.52, 7.67, 24.581], [5.019, 9.041, 23.108], [2.396, 5.133, 16.847], [10.272, 2.078, 20.555], [1.52, 5.229, 24.638], [6.803, 1.52, 18.428], [6.763, 2.38, 22.633], [6.421, 9.432, 19.097], [6.306, 2.663, 17.168], [8.758, 4.659, 19.648], [7.174, 3.92, 19.139], [4.129, 5.869, 11.97], [7.682, 5.002, 16.092], [7.164, 6.6, 13.867], [2.764, 2.929, 13.484], [9.493, 5.644, 18.292], [8.544, 1.071, 20.372], [5.246, 6.341, 20.819], [9.286, 1.56, 13.321], [9.687, 3.484, 15.061], [1.205, 2.228, 13.767], [0.813, 0.868, 16.923], [4.585, 6.111, 14.905], [0.114, 0.98, 18.527], [9.009, 7.343, 15.783], [8.485, 10.075, 18.609], [7.576, 3.881, 13.604], [2.909, 8.668, 17.007], [1.512, 9.776, 17.111], [2.791, 5.923, 15.273], [1.702, 8.74, 21.032]]}, "notes_on_the_results": {"known_limit": "Where our DFT code holds a lanthanide's 4f shell in the core, it uses pslibrary's PAW files with an added f projector. That projector was set by agreement with VASP, so a repeat in VASP isn't wholly independent. "}, "run_times": ["melt and quench of 2 cells with the learned potential PET-MAD, 64 runs (167 atoms): 2,056 to 4,812 s each on 4 vCPUs (AMD EPYC, Intel Xeon).", "r²SCAN relaxation in our DFT code, 127 runs (167 atoms): 103 to 2,742 s each on 16 vCPUs (AMD EPYC, Intel Xeon).", "HSE06 single point in our DFT code, 4 runs (167 atoms): 572 to 2,752 s each on 16 vCPUs (AMD EPYC, Intel Xeon)."]}